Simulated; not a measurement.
{"formula": "RbH5P2O8", "space_group": "C2/c", "property": "electric field gradients and quadrupole couplings", "method": {"name": "r²SCAN", "program": "dft", "known_error": "In our tests on 74 crystals, 83 quadrupole couplings of various elements lay typically 10% from the measured ones, and within 25% four times in five, though small ones can be far off."}, "notes": ["The gradients are for atoms at rest. Vzz is the tensor's principal value of largest size. A coupling is the size of eQVzz/h, for the isotope's tabulated quadrupole moment Q (Stone, IAEA, INDC(NDS)-0833, 2021). A site's number counts its element's sites in the structure's order.", "Our tests had no ²H. Where water or a CH₃, NH₃ or NH₄ group turns, a measured coupling is an average, and can be far smaller.", "The remaining notes are on the crystal's structure and ground state.", "The gap in r²SCAN is typically 20 to 30% too narrow, by our tests."], "caution": "Some of these results are doubtful; see the notes after them.", "structure": {"cell": {"a": 10.263, "b": 7.778, "c": 9.578, "beta": 102.03}, "sites": [["Rb", "4a", 0, 0, 0], ["H", "4e", 0, 0.304, 0.25], ["H", "8f", 0.1574, 0.4599, 0.4804], ["H", "8f", 0.181, 0.2619, 0.8209], ["P", "8f", 0.1822, 0.4469, 0.1981], ["O", "8f", 0.0819, 0.2994, 0.1777], ["O", "8f", 0.1497, 0.4153, 0.5766], ["O", "8f", 0.179, 0.1311, 0.8136], ["O", "8f", 0.1897, 0.4573, 0.8368]], "relaxed_in": "r²SCAN", "starting_structure": "a calculated one from the Materials Project"}, "values": {"sites": {"Rb": {"Vzz_1e21_V_per_m2": -4.22, "asymmetry": 0.8, "Vzz_axis": "at 22° to its shortest bond (to O)", "isotope": "87Rb", "quadrupole_coupling_size_MHz": 13.6, "highest_NQR_line_MHz": 7.51}, "H1": {"Vzz_1e21_V_per_m2": 0.53, "asymmetry": 0.25, "isotope": "2H", "quadrupole_coupling_size_MHz": 0.037, "highest_NQR_line_MHz": 0.03}, "H2": {"Vzz_1e21_V_per_m2": 2.66, "asymmetry": 0.13, "isotope": "2H", "quadrupole_coupling_size_MHz": 0.184, "highest_NQR_line_MHz": 0.144}, "H3": {"Vzz_1e21_V_per_m2": 2.18, "asymmetry": 0.12, "isotope": "2H", "quadrupole_coupling_size_MHz": 0.151, "highest_NQR_line_MHz": 0.118}, "P": {"Vzz_1e21_V_per_m2": 2.4, "asymmetry": 0.95}, "O1": {"Vzz_1e21_V_per_m2": 9.32, "asymmetry": 0.51, "isotope": "17O", "quadrupole_coupling_size_MHz": 5.77, "highest_NQR_line_MHz": 1.65}, "O2": {"Vzz_1e21_V_per_m2": 11.6, "asymmetry": 0.82, "isotope": "17O", "quadrupole_coupling_size_MHz": 7.18, "highest_NQR_line_MHz": 1.96}, "O3": {"Vzz_1e21_V_per_m2": 11.0, "asymmetry": 0.75, "isotope": "17O", "quadrupole_coupling_size_MHz": 6.83, "highest_NQR_line_MHz": 1.88}, "O4": {"Vzz_1e21_V_per_m2": 8.25, "asymmetry": 0.37, "isotope": "17O", "quadrupole_coupling_size_MHz": 5.11, "highest_NQR_line_MHz": 1.49}}}, "ground_state": {"method": "r²SCAN", "program": "dft", "energy_above_hull_meV_per_atom": 0, "magnetic_order": "none"}, "notes_on_the_results": {"notes": ["Where the asymmetry is near 1, Vzz's sign and axis say little."]}, "run_times": {"this_property": ["r²SCAN single point with electric field gradients (32 atoms, 108 k-points): 8 s on 16 vCPUs (AMD EPYC)."]}}